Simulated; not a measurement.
{"series": "Ions by the loss of vinyl from Al(vinyl)Clₙ, in the gas", "what_changes": "the number of Cl ligands, n", "about": "These values are gathered from the members' own records, and the series may have further members that aren't given here. A pair of members is compared in the methods that have both. The methods disagree on it if two put it in opposite orders, each by more than any stated margin, and it's otherwise too close to tell if one is within that margin. Signs are counted likewise. A percentage is null where the mean size is within the margin. Agreement between methods doesn't show that they're right.", "quantities": [{"quantity": "the threshold at 0 K of dissociative attachment, with the electron on what is lost, in eV", "methods_and_checks": ["A threshold is the least energy that an electron has to bring for the parts at rest, with no barrier or resonance calculated, and a negative one means that the step gives out energy. Single points in PySCF, in a triple-zeta basis with diffuse functions (quadruple zeta for CCSD(T)), on ωB97X-D3(BJ) structures, with a shared spin–orbit shift and, unless the value is vertical, zero-point energy. A member may never have been made. Each ion has the lowest form that any start reached. Other isomers weren't searched for, and may lie lower. Thresholds of attachment aren't checked against measurements."], "members": [{"member": "e⁻ + Al(vinyl) → Al + C2H3⁻", "ωB97M-V": 2.79, "PBE0-D3(BJ)": 2.77, "r²SCAN-D4": 2.7, "B2GP-PLYP-D3(BJ)": 2.81, "CCSD(T)": 2.75}, {"member": "e⁻ + Al(vinyl)Cl → AlCl + C2H3⁻", "ωB97M-V": 0.94, "PBE0-D3(BJ)": 1.36, "r²SCAN-D4": 1.45, "B2GP-PLYP-D3(BJ)": 1.24, "CCSD(T)": 1.1}, {"member": "e⁻ + Al(vinyl)Cl2 → AlCl2 + C2H3⁻", "ωB97M-V": 3.3, "PBE0-D3(BJ)": 3.24, "r²SCAN-D4": 3.16, "B2GP-PLYP-D3(BJ)": 3.32, "CCSD(T)": 3.28}], "agreement": {"margin": 0.05, "all methods": {"on_each_member's_sign": {"agree": 3, "disagree": 0}, "on_each_pair's_order": {"agree": 3, "disagree": 0}}, "PBE0-D3(BJ) against ωB97M-V": {"on_each_member's_sign": {"agree": 3, "disagree": 0}, "on_each_pair's_order": {"agree": 3, "disagree": 0}, "mean_difference": 0.113, "mean_absolute_difference_as_percent_of_the_mean_size": 7.1, "mean_absolute_difference_in_changes_between_members_as_percent_of_their_mean_size": 20.3}, "r²SCAN-D4 against ωB97M-V": {"on_each_member's_sign": {"agree": 3, "disagree": 0}, "on_each_pair's_order": {"agree": 3, "disagree": 0}, "mean_difference": 0.0933, "mean_absolute_difference_as_percent_of_the_mean_size": 10.5, "mean_absolute_difference_in_changes_between_members_as_percent_of_their_mean_size": 27.5}, "B2GP-PLYP-D3(BJ) against ωB97M-V": {"on_each_member's_sign": {"agree": 3, "disagree": 0}, "on_each_pair's_order": {"agree": 3, "disagree": 0}, "mean_difference": 0.113, "mean_absolute_difference_as_percent_of_the_mean_size": 4.8, "mean_absolute_difference_in_changes_between_members_as_percent_of_their_mean_size": 11.9}, "CCSD(T) against ωB97M-V": {"on_each_member's_sign": {"agree": 3, "disagree": 0}, "on_each_pair's_order": {"agree": 3, "disagree": 0}, "mean_difference": 0.0333, "mean_absolute_difference_as_percent_of_the_mean_size": 3.1, "mean_absolute_difference_in_changes_between_members_as_percent_of_their_mean_size": 8.5}}}, {"quantity": "the threshold at 0 K of dissociative ionisation, in eV", "methods_and_checks": ["A threshold is the least energy that an electron has to bring for the parts at rest, with no barrier or resonance calculated, and a negative one means that the step gives out energy. Single points in PySCF, in a triple-zeta basis with diffuse functions (quadruple zeta for CCSD(T)), on ωB97X-D3(BJ) structures, with a shared spin–orbit shift and, unless the value is vertical, zero-point energy. A member may never have been made. Each ion has the lowest form that any start reached. Other isomers weren't searched for, and may lie lower. The check that follows covers only the members that are marked as within it. On 16 measured thresholds of dissociative ionisation (of halomethanes, three hydrides and three carbonyls), ωB97M-V is off by a mean of 0.25 eV (2.1%), which passes the limit of 3% that was set beforehand, as do its trends."], "members": [{"member": "e⁻ + Al(vinyl) → Al⁺ + C2H3 + 2 e⁻", "ωB97M-V": 9.15, "PBE0-D3(BJ)": 9.38, "r²SCAN-D4": 9.32, "B2GP-PLYP-D3(BJ)": 9.29, "CCSD(T)": 9.39}, {"member": "e⁻ + Al(vinyl)Cl → AlCl⁺ + C2H3 + 2 e⁻", "ωB97M-V": 10.93, "PBE0-D3(BJ)": 11.01, "r²SCAN-D4": 10.89, "B2GP-PLYP-D3(BJ)": 10.97, "CCSD(T)": 11.02}, {"member": "e⁻ + Al(vinyl)Cl2 → AlCl2⁺ + C2H3 + 2 e⁻", "ωB97M-V": 11.74, "PBE0-D3(BJ)": 11.7, "r²SCAN-D4": 11.58, "B2GP-PLYP-D3(BJ)": 11.73, "CCSD(T)": 11.77}], "agreement": {"margin": 0.05, "all methods": {"on_each_member's_sign": {"agree": 3, "disagree": 0}, "on_each_pair's_order": {"agree": 3, "disagree": 0}}, "PBE0-D3(BJ) against ωB97M-V": {"on_each_member's_sign": {"agree": 3, "disagree": 0}, "on_each_pair's_order": {"agree": 3, "disagree": 0}, "mean_difference": 0.09, "mean_absolute_difference_as_percent_of_the_mean_size": 1.1, "mean_absolute_difference_in_changes_between_members_as_percent_of_their_mean_size": 10.4}, "r²SCAN-D4 against ωB97M-V": {"on_each_member's_sign": {"agree": 3, "disagree": 0}, "on_each_pair's_order": {"agree": 3, "disagree": 0}, "mean_difference": -0.01, "mean_absolute_difference_as_percent_of_the_mean_size": 1.2, "mean_absolute_difference_in_changes_between_members_as_percent_of_their_mean_size": 12.7}, "B2GP-PLYP-D3(BJ) against ωB97M-V": {"on_each_member's_sign": {"agree": 3, "disagree": 0}, "on_each_pair's_order": {"agree": 3, "disagree": 0}, "mean_difference": 0.0567, "mean_absolute_difference_as_percent_of_the_mean_size": 0.6, "mean_absolute_difference_in_changes_between_members_as_percent_of_their_mean_size": 5.8}, "CCSD(T) against ωB97M-V": {"on_each_member's_sign": {"agree": 3, "disagree": 0}, "on_each_pair's_order": {"agree": 3, "disagree": 0}, "mean_difference": 0.12, "mean_absolute_difference_as_percent_of_the_mean_size": 1.1, "mean_absolute_difference_in_changes_between_members_as_percent_of_their_mean_size": 8.1}}}, {"quantity": "the threshold at 0 K of dissociative attachment, with the electron on what remains, in eV", "methods_and_checks": ["A threshold is the least energy that an electron has to bring for the parts at rest, with no barrier or resonance calculated, and a negative one means that the step gives out energy. Single points in PySCF, in a triple-zeta basis with diffuse functions (quadruple zeta for CCSD(T)), on ωB97X-D3(BJ) structures, with a shared spin–orbit shift and, unless the value is vertical, zero-point energy. A member may never have been made. Each ion has the lowest form that any start reached. Other isomers weren't searched for, and may lie lower. Thresholds of attachment aren't checked against measurements."], "members": [{"member": "e⁻ + Al(vinyl) → Al⁻ + C2H3", "ωB97M-V": 3.17, "PBE0-D3(BJ)": 2.79, "r²SCAN-D4": 2.57, "B2GP-PLYP-D3(BJ)": 3.1, "CCSD(T)": 2.99}, {"member": "e⁻ + Al(vinyl)Cl → AlCl⁻ + C2H3", "ωB97M-V": 1.64, "PBE0-D3(BJ)": 1.61, "r²SCAN-D4": 1.59, "B2GP-PLYP-D3(BJ)": 1.75, "CCSD(T)": 1.62}, {"member": "e⁻ + Al(vinyl)Cl2 → AlCl2⁻ + C2H3", "ωB97M-V": 1.58, "PBE0-D3(BJ)": 1.54, "r²SCAN-D4": 1.54, "B2GP-PLYP-D3(BJ)": 1.67, "CCSD(T)": 1.6}], "agreement": {"margin": 0.05, "all methods": {"on_each_member's_sign": {"agree": 3, "disagree": 0}, "on_each_pair's_order": {"agree": 2, "disagree": 0, "too_close_to_tell": 1}}, "PBE0-D3(BJ) against ωB97M-V": {"on_each_member's_sign": {"agree": 3, "disagree": 0}, "on_each_pair's_order": {"agree": 3, "disagree": 0}, "mean_difference": -0.15, "mean_absolute_difference_as_percent_of_the_mean_size": 7.0, "mean_absolute_difference_in_changes_between_members_as_percent_of_their_mean_size": 22.0}, "r²SCAN-D4 against ωB97M-V": {"on_each_member's_sign": {"agree": 3, "disagree": 0}, "on_each_pair's_order": {"agree": 2, "disagree": 0, "too_close_to_tell": 1}, "mean_difference": -0.23, "mean_absolute_difference_as_percent_of_the_mean_size": 10.8, "mean_absolute_difference_in_changes_between_members_as_percent_of_their_mean_size": 35.2}, "B2GP-PLYP-D3(BJ) against ωB97M-V": {"on_each_member's_sign": {"agree": 3, "disagree": 0}, "on_each_pair's_order": {"agree": 3, "disagree": 0}, "mean_difference": 0.0433, "mean_absolute_difference_as_percent_of_the_mean_size": 4.2, "mean_absolute_difference_in_changes_between_members_as_percent_of_their_mean_size": 11.3}, "CCSD(T) against ωB97M-V": {"on_each_member's_sign": {"agree": 3, "disagree": 0}, "on_each_pair's_order": {"agree": 2, "disagree": 0, "too_close_to_tell": 1}, "mean_difference": -0.06, "mean_absolute_difference_as_percent_of_the_mean_size": 3.4, "mean_absolute_difference_in_changes_between_members_as_percent_of_their_mean_size": 12.6}}}]}